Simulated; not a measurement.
{"formula": "LaVF6", "space_group": "Fm-3m", "property": "band gap and magnetic moments under pressure", "method": {"name": "r²SCAN+U (U = 1 eV on V), from cells of slightly less and more volume with the shape and atoms relaxed, at 0 K", "program": "dft", "known_error": "In our tests of r²SCAN on nine mostly stiff crystals without moments, the gap's dE/d ln V was on average 1.0 eV from the measured one and its dE/dP 7 meV per GPa, though a soft crystal's error per GPa can be many times that, and those tests say nothing of a magnet's slopes."}, "notes": ["The remaining notes are on the crystal's structure and ground state.", "In our tests on five chlorides and bromides, the gap in r²SCAN with a U was up to 1.5 eV too narrow. We have tested no fluoride, whose gap may be several eV too narrow.", "r²SCAN+U can choose the wrong magnetic order, or give one to a crystal that really has none."], "caution": "Some of these results are doubtful; see the notes after them.", "values": {"gap_slope_with_pressure_meV_per_GPa": -13.0, "gap_slope_with_log_volume_eV": 1.05, "least_direct_gap_slope_with_log_volume_eV": 0.62, "log_moment_slope_with_log_volume": 0.04, "hydrostatic_bulk_modulus_GPa": 80.9}, "structure": {"cell": {"a": 8.547}, "sites": [["La", "4a", 0, 0, 0], ["V", "4b", 0.5, 0.5, 0.5], ["F", "24e", 0.2728, 0, 0]], "relaxed_in": "r²SCAN+U (U = 1 eV on V)", "starting_structure": "a calculated one from the Alexandria database"}, "ground_state": {"method": "r²SCAN+U", "program": "dft", "energy_above_hull_meV_per_atom": 93, "band_gap_eV": 1.75, "magnetic_order": "ferromagnetic", "kind_of_order_is_decided_in_this_method": false}, "notes_on_the_results": {"notes": ["With 2% less and more volume (steps of 0.02 in ln V), and the shape and atoms relaxed, in the same magnetic order, the pressure changes by +1.69 and −1.55 GPa, which is a bulk modulus of 80.9 GPa.", "The r²SCAN+U gap changes by −22 meV when squeezed and by +20 meV when stretched, so dE/d ln V is 1.05 eV and dE/dP is −13.0 meV per GPa.", "The least direct gap changes by −13 meV when squeezed and by +12 meV when stretched, so its dE/d ln V is 0.62 eV and its dE/dP is −7.7 meV per GPa.", "The integral of the spin density's size, which is 0.26 μB per atom, changes by −0.07% when squeezed and by +0.08% when stretched, so d ln m/d ln V is 0.04. The net moment doesn't change.", "Its elastic constants didn't settle whether the structure is mechanically stable, and these results are for it with its symmetry kept.", "A slope of under 1 eV in the volume is within the method's error, so even its sign is unsure.", "The remaining notes are on the crystal's structure and ground state.", "The magnetic order is undecided, since the lowest states are too close to rank with confidence.", "The gap depends on the order: in r²SCAN+U and on the same k-points, another state, with opposed spins and no net moment, has a gap that is 0.09 eV wider."]}, "run_times": {"this_property": ["r²SCAN+U relaxation in a fixed cell, 5 runs (8 atoms, 6×6×6 k-mesh, spin-polarised): from 9 s (1 step) to 16 s (3 steps) on 16 vCPUs (AMD EPYC), summing to 57 s.", "r²SCAN+U single point with band energies, 3 runs (8 atoms, 6×6×6 k-mesh, bands at 35 k-points, spin-polarised): 17 to 18 s each on 4 vCPUs (AMD EPYC), summing to 52 s.", "Together these used 19 vCPU-minutes."]}}